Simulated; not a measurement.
{"formula": "As2S1.5Se1.5", "space_group": "P2_1/c", "property": "random alloy", "of": {"alloy": "As2(S1-xSex)3", "x": 0.5}, "method": {"name": "r²SCAN+rVV10 on a special quasirandom cell of 80 atoms, at 0 K and without the entropy of mixing; the gap is HSE06's without spin–orbit coupling, self-consistent on one k-point, plus what a dense mesh adds in the end members, and with degenerate band edges averaged", "program": "The DFT code, and icet 4.0 for the arrangement", "known_error": "In our tests on 150 semiconductors to which it gave 1 to 4 eV, HSE06 missed the measured gap by 0.3 eV on average, and was up to about 1 eV too narrow in ionic ones; in 15 alloys, mostly of tetrahedral semiconductors, its bowing was 0.2 eV off on average."}, "notes": ["A point with no name holds a band edge of an end member, and in the alloy may lie on a valley's slope.", "In so small a cell the nearest of the shared sites are filled in an ordered way, and not at random.", "The distances are means over each shared site's 2 nearest atoms.", "S is spread evenly over 3 kinds of site, though real atoms may prefer one.", "Coordinates of k are in the reciprocal axes of the conventional cell."], "values": {"band_gap_eV": 2.28, "band_gap_with_spin_orbit_eV": 2.27, "gap_type": "indirect", "valence_top_at": "zone-boundary point k = (0.5, 0, 0)", "conduction_bottom_at": "near k = (0.07, 0.29, −0.31)", "least_direct_gap_eV": 2.61, "gaps_to_the_conduction_edge_at_other_points_eV": {"Γ": 2.32, "near k = (0.23, 0.31, −0.28)": 2.34}, "bowing_at_this_x_eV": 0.36, "end_members_gaps_in_this_structure_eV": {"As2S3": 2.72, "As2Se3": 2.01}, "mixing_energy_meV_per_atom": 3.1, "interaction_parameter_eV_per_shared_site": 0.02, "formation_energy_eV_per_atom": -0.151, "density_g_per_cm3": 4.21, "volume_Å3_per_atom": 24.94, "volume_above_vegards_law_percent": 0.3, "mean_nearest_neighbour_distances_Å": {"As–S": 2.28, "As–Se": 2.42}}, "measured": ["Measured on undoped As40S30Se30 (amorphous): optical gap 2.0 eV."], "structure": {"cell": {"a": 4.307, "b": 9.842, "c": 12.495, "beta": 109.69}, "sites": [["As", "4e", 0.1131, 0.3048, 0.2343], ["As", "4e", 0.3847, 0.1775, 0.0113], [{"S": 0.5, "Se": 0.5}, "4e", 0.0576, 0.7041, 0.1228], [{"S": 0.5, "Se": 0.5}, "4e", 0.1765, 0.0973, 0.152], [{"S": 0.5, "Se": 0.5}, "4e", 0.3777, 0.6212, 0.9024]], "relaxed_in": "r²SCAN+rVV10", "starting_structure": "one between the relaxed As2S3 and As2Se3, both begun in the structure of As2S3, which is a measured one from the Crystallography Open Database"}, "ground_state": {"method": "r²SCAN+rVV10", "program": "dft", "energy_above_hull_meV_per_atom": 10}, "notes_on_the_results": {"notes": ["Among measured and predicted phases the hull is of As2SeS2 (P2_1/c) and As2Se3 (P2_1/c), and lies 7 meV per atom below the end members in this structure, from which the mixing energy is taken.", "The structure is the supercell's average, in As2S3's symmetry, and the atoms lie up to 0.13 Å from its sites. A learned potential took the relaxation's first steps, and DFT finished it.", "The formation energy is relative to grey As, orthorhombic S₈ and trigonal Se."]}, "run_times": {"this_property": ["r²SCAN+rVV10 single point, 2 runs (20 atoms, 20 k-points, spin-polarised): 8 to 9 s each on 16 vCPUs (AMD EPYC).", "r²SCAN+rVV10 relaxation, 4 runs (20 atoms): from 6 s (84 k-points, 2 steps) to 18 s (20 k-points, 10 steps) on 16 vCPUs (AMD EPYC), summing to 44 s.", "r²SCAN+rVV10 single point with band energies, 3 runs (20 atoms, 20 k-points): from 9 s (bands at 37 k-points) to 14 s (bands at 72 k-points) on 16 vCPUs (AMD EPYC), summing to 34 s.", "The learned potential PET-MAD, first guess at the structure, which DFT may not use (20 atoms): 16 s on 4 vCPUs (Intel Xeon).", "r²SCAN+rVV10 single point, 2 runs (20 atoms, spin-polarised): 15 s (20 k-points) and 20 s (16 k-points) on 16 vCPUs (Intel Xeon).", "r²SCAN+rVV10 single point, 2 runs (20 atoms, 32 k-points): 19 to 26 s each on 4 vCPUs (Intel Xeon).", "r²SCAN+rVV10 relaxation, 5 runs: from 10 s (20 atoms, 12 k-points, 6 steps) to 3.0 min (80 atoms, 2×2×2 k-mesh, 9 steps) on 16 vCPUs (Intel Xeon), summing to 4.3 min.", "r²SCAN+rVV10 single point with band energies, 4 runs: from 12 s (20 atoms, 20 k-points, bands at 30 k-points) to 79 s (80 atoms, 1 k-point, bands at 7 k-points) on 16 vCPUs (Intel Xeon), summing to 2.4 min.", "r²SCAN+rVV10 single point with band energies, 2 runs (20 atoms, 4 k-points, bands at 5 k-points): 11 to 27 s each on 4 vCPUs (Intel Xeon).", "The learned potential PET-MAD, relaxations of the shaken end members, with the choice of their supercell (80 atoms): 78 s on 4 vCPUs (Intel Xeon).", "HSE06 single point with band energies, 3 runs (20 atoms, bands at 5 k-points): from 27 s (24 k-points) to 72 s (4 k-points) on 16 vCPUs (Intel Xeon), summing to 2.4 min.", "HSE06 single point with band energies (20 atoms, 45 k-points, bands at 5 k-points): 42 s on 32 vCPUs (Intel Xeon).", "icet and the learned potential PET-MAD, search for a special quasirandom structure, and its relaxation to start DFT from (80 atoms): 50 s on 4 vCPUs (AMD EPYC).", "r²SCAN+rVV10+SOC single point with band energies, 2 runs (20 atoms, 4 k-points, bands at 5 k-points): 8 to 15 s each on 16 vCPUs.", "HSE06 single point with unfolded bands (80 atoms, 1 k-point, bands at 5 k-points): 56 min on 16 vCPUs (Intel Xeon).", "Together these used 19 vCPU-hours.", "Its runs, timed or not, include those on its pure end members."]}}